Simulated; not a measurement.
{"formula": "MnRhAs2", "space_group": "Pmn2_1", "property": "relaxed structure and formation energy", "method": {"name": "r²SCAN", "program": "dft", "known_error": "On magnetic metals in our tests, it missed measured formation enthalpies by 0.08 eV per atom and volumes by 2% on average. Its competing phases and elements may have used any of our builds. Put on one zero, their energies agreed within 0.13 meV per atom in nine of ten, but about one magnetic run in fifty ended in another state."}, "notes": ["A learned potential took the relaxation's first steps, and DFT finished it. No distortion of lower symmetry was looked for, except any that an order of spins or orbitals brings, so the crystal may be unstable against one.", "The hull is built from a list of measured and predicted phases of these elements, in the same method. Most of those were relaxed by a learned potential and then loosely by DFT, which in a few left the potential's cell as it was.", "In our tests the cohesive energies of 22 transition metals missed by 0.4 eV per atom on average, and a compound carries its elements' errors in proportion.", "The states at the Fermi level are averaged over about 0.1 eV.", "A label such as As1 counts that element's sites, in the structure's order.", "r²SCAN can give a metal moments that are too large, or that the real one lacks, and can choose the wrong order."], "structure": {"cell": {"a": 3.707, "b": 5.605, "c": 6.25}, "sites": [["Mn", "2a", 0, 0.2395, 0], ["Rh", "2a", 0, 0.7483, 0.084], ["As", "2a", 0, 0.0555, 0.3751], ["As", "2a", 0, 0.5359, 0.7092]], "relaxed_in": "r²SCAN", "before_relaxation": {"source": "a calculated one from the Open Quantum Materials Database", "space_group": "Pmn2_1", "cell": {"a": 3.639, "b": 5.648, "c": 6.157}, "sites": [["Mn", "2a", 0, 0.2387, 0], ["Rh", "2a", 0, 0.7433, 0.1084], ["As", "2a", 0, 0.0551, 0.3882], ["As", "2a", 0, 0.5496, 0.7217]]}}, "values": {"formation_energy_eV_per_atom": -0.462, "energy_above_hull_meV_per_atom": 56, "cohesive_energy_eV_per_atom": 4.06, "band_gap_eV": 0.0, "states_at_fermi_level_per_eV_per_atom": 0.38, "unenhanced_sommerfeld_coefficient_mJ_per_K2_per_mol_of_atoms": 0.91, "density_g_per_cm3": 7.87, "volume_Å3_per_atom": 16.23, "magnetic_order": "ferromagnetic", "kind_of_order_is_decided_in_this_method": true, "net_moment_μB_per_formula_unit": 3.45, "dimensions_of_bonding": 3, "is_polar": true, "nearest_neighbours_Å": {"Mn–As": 2.46, "Rh–As": 2.5}, "neighbours": {"Mn": "6 As at 2.46 to 2.60 Å and 2 Rh at 2.80 and 2.90 Å [MnAs₆ octahedron, angles 75 to 102°]", "Rh": "6 As at 2.50 to 2.63 Å and 2 Mn at 2.80 and 2.90 Å [RhAs₆ octahedron, angles 75 to 102°]", "As1": "3 Rh (1 at 2.50 and 2 at 2.52 Å) and 3 Mn (1 at 2.56 and 2 at 2.60 Å)", "As2": "3 Mn (1 at 2.46 and 2 at 2.59 Å) and 3 Rh (2 at 2.57 and 1 at 2.63 Å)"}, "shortest_distances_of_other_pairs_Å": {"Mn–Mn": 3.71, "Rh–Rh": 3.71}, "lowest_mixture_of_other_formulas": [{"formula": "RhAs2", "space_group": "P2_1/c", "share_of_atoms": 0.375, "formation_energy_eV_per_atom": -0.568, "structure_is_from": "the Materials Project"}, {"formula": "MnRhAs", "space_group": "P-62m", "share_of_atoms": 0.375, "formation_energy_eV_per_atom": -0.518, "structure_is_from": "the Materials Project"}, {"formula": "MnAs", "space_group": "P6_3/mmc", "share_of_atoms": 0.25, "formation_energy_eV_per_atom": -0.446, "structure_is_from": "the Materials Project"}], "energy_above_that_mixture_meV_per_atom": 56}, "notes_on_the_results": {"notes": ["Through its 6 As, Mn shares faces with 2 Rh, edges with 2 Mn and 4 Rh, and corners with 8 Mn (Mn–As–Mn 122 to 134°) and 4 Rh. Through its 6 As, Rh shares faces with 2 Mn, edges with 4 Mn and 2 Rh, and corners with 4 Mn and 8 Rh (Rh–As–Rh 124 to 133°).", "The formation energy is relative to antiferromagnetic δ-Mn (lower in r²SCAN than its usual form), fcc Rh and black As (not its usual form).", "Another structure of this formula, one from OQMD in space group Pmc2_1, lies 18 meV per atom above the crystal."]}, "run_times": {"relaxation_and_ground_state": ["The learned potential PET-OMat, first guess at the structure, which DFT may not use (8 atoms): 8 s on 4 vCPUs (AMD EPYC).", "r²SCAN single point, 5 runs (8 atoms, spin-polarised): from 23 s (90 k-points) to 48 s (384 k-points, light settings) on 4 vCPUs (Intel Xeon), summing to 3.4 min.", "r²SCAN single point, 14 runs (spin-polarised): from 8 s (8 atoms, 350 k-points, light settings) to 95 s (32 atoms, 96 k-points, light settings) on 16 vCPUs, summing to 7.2 min.", "r²SCAN relaxation, 3 runs (spin-polarised): from 29 s (16 atoms, 150 k-points, 5 steps) to 71 s (8 atoms, 320 k-points, 8 steps) on 16 vCPUs, summing to 2.3 min.", "r²SCAN single point with band energies (8 atoms, 720 k-points, bands at 300 k-points, spin-polarised): 18 s on 16 vCPUs (AMD EPYC).", "Together these used 2.9 vCPU-hours."]}}